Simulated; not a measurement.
{"formula": "Sc2Rh5Si", "space_group": "Pbam", "property": "orbital make-up of the electronic states", "method": {"name": "r²SCAN, with Löwdin's projections of the states", "program": "our DFT code", "known_error": "In our tests on 61 crystals, our DFT code and VASP agreed within 0.05 eV on a centre and 1 point on a share nine times in ten, but another choice of orbitals often changes a share by 10 to 60% of itself, and typically moves a centre by 0.1 eV, or by 0.3 for an early metal's d and 0.7 for a metal's p."}, "notes": ["Our DFT code projects the states on free atoms' orbitals, made orthogonal by Löwdin's method, and our own script averages over energy, so counts and shares are approximate.", "A shell's centre is the mean energy of the middle 80% of its filled states, over all its element's atoms, and its marks are the means around their 10% and 90% points. Its count includes its share of the bonds, so a formally empty shell has one too.", "Energies are from the Fermi level, and states are counted down to −12 eV, or −17 for Sc 3d and Si 3p. A shell may have gaps between its marks, so its centre is a mean and needn't be a level. Weight in a distant band can pull a mark far out, and the centre too.", "Densities of states are of both spins, and are converged to about 5%, except beside narrow peaks and in dips. Those at the Fermi level are averaged over about 0.1 eV, so beside a steep edge they take in its tail.", "The rest of the states lies in shells that aren't named, such as most elements' outer s, or in no orbital, as between the atoms. Most metals' empty p shells aren't projected on, so their neighbours' counts and shares take in part of that weight.", "The d shell of Sc is wide enough to take in part of the neighbours' states, so its weight in the filled states and at the Fermi level can be too high."], "values": {"filled_shells": {"Sc 3d": {"electrons_per_atom": 1.8, "centre_eV": -2.6, "lower_mark_eV": -4.7, "upper_mark_eV": -0.6}, "Rh 4d": {"electrons_per_atom": 8.4, "centre_eV": -2.51, "lower_mark_eV": -4.4, "upper_mark_eV": -0.8}, "Si 3p": {"electrons_per_atom": 2.8, "centre_eV": -4.05, "lower_mark_eV": -5.5, "upper_mark_eV": -1.1}}, "states_at_the_fermi_level_per_eV_per_atom": 0.51, "mean_states_per_eV_per_atom_in_ranges_from_the_fermi_level": {"−1.5 to 0 eV": 1.1, "−0.3 to 0 eV": 0.62, "0 to 0.3 eV": 0.51, "0 to 1.5 eV": 0.27}, "shares_at_the_fermi_level_percent": {"Rh 4d": 73, "Sc 3d": 9, "Si 3p": 5, "the rest": 13}, "states_at_the_fermi_level_per_eV_per_atom_of_its_element": {"Sc 3d": 0.19, "Rh 4d": 0.6, "Si 3p": 0.2}}, "structure": {"cell": {"a": 5.423, "b": 10.603, "c": 4.032}, "sites": [["Sc", "4g", 0.1678, 0.1403, 0], ["Rh", "2b", 0, 0, 0.5], ["Rh", "4g", 0.1734, 0.3969, 0], ["Rh", "4h", 0.0808, 0.7384, 0.5], ["Si", "2d", 0, 0.5, 0.5]], "relaxed_in": "r²SCAN", "starting_structure": "a calculated one from the Alexandria database"}, "ground_state": {"method": "r²SCAN", "program": "our DFT code", "energy_above_hull_meV_per_atom": 0, "magnetic_order": "none"}, "notes_on_the_results": {"notes": ["Within 1.5 eV of the Fermi level the density of states, per eV and atom and averaged over about 0.1 eV, is highest (1.66) at −1.35 eV. Within 1.5 eV of the Fermi level it is lowest (0.044) at +1.25 eV."]}, "run_times": {"this_property": ["Our DFT code, r²SCAN single point with density of states (16 atoms, 252 k-points, 1,344-point k-mesh for the density of states): 49 s on 16 vCPUs (AMD EPYC)."]}}